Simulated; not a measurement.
{"material": "amorphous SiO₂/largely crystalline HfO₂ with an oxide layer of 75% Zr and 25% Gd", "family": "dipole layers between amorphous silica and largely crystalline hafnia", "design": {"dopant": "Gd", "codopant": "Zr", "share": 75}, "added_cations_1e14_per_cm2": {"Gd": 1.81, "Zr": 5.44}, "method": "Learned potentials made this structure. NEP89 quenched the two films, and PET-MAD relaxed them, and then, with every mass set to 25 u, melted the middle of the stack at 5000 K, held it at 3200 K for 4.5 ps, cooled it to 1400 K in 9 ps and then to 100 K, and relaxed it. r²SCAN in VASP at 420 eV (PAW, Γ point, dipole correction) then relaxed it for up to 12 steps, towards 0.12 eV/Å. Atoms tagged 0 stayed where the potentials put them, and those tagged 2 moved as one body. A threshold shift is the vacuum step of a blank, which is the same stack with a layer of HfO₂, less this stack's. The learned potential is poor for open 4f shells, so it melted Y in place of Gd, and only the DFT relaxation tells the two apart. There Gd is trivalent, with its 4f electrons held in the core, so their levels are left out of the gap. Our DFT code has no PAW file of Eu, Gd or Yb with 4f in the core, so VASP calculated these cells. The undoped ones are our DFT code's.", "check_against_measurements": "This method missed its check: for six elements, differences between mean shifts were 0.32 V off, where 0.25 was allowed and predicting no change gives 0.44. That supports a large change's direction, and not its size. The other quantities are unchecked. Measured with Gd alone, in other stacks: about −0.35 V from a cap of unknown dose, though +0.11 V without the gate's silicon overlayer (Caraveo-Frescas et al., Applied Physics Letters, 2012). No measured shift was compared for Zr.", "limits": "There is no silicon channel, gate metal or fixed charge, and the layer was put at the interface by hand. The potentials have no explicit long-range electrostatics. PET-MAD's energies favour large dipoles more than r²SCAN's do, so it probably exaggerates differences between layers. The slab's free faces can set its gap. The melt's height is fixed by an assumed volume for each oxide, which the added thickness mostly repeats.", "note": "This is one small glass. Its step scatters from glass to glass by 0.6 to 1.2 V, depending on the layer, so only the mean of many is a prediction. A state's shares are of its weight inside VASP's PAW spheres, and another division would give other shares.", "zero_of_the_shifts": "The blank only adds HfO₂ to HfO₂, which should shift nothing, yet its vacuum step lies 0.26 ± 0.05 V from that of the stack with no layer, for an unknown cause. So the zero of these shifts is unsure by about that much, and those from the blank were mostly more negative than the measured ones. This layer's mean shift is negative from the blank and positive from the stack with no layer, so the calculation doesn't show which way it moves a threshold.", "threshold_shift_of_all_cells_V": {"mean": -0.094, "standard_error": 0.072, "cells": 128, "mean_from_the_stack_with_no_layer": 0.171}, "r2SCAN": {"vacuum_step_hafnia_less_silica_eV": -1.556, "slab_gap_eV": 4.171, "highest_filled_state_shares": {"Si": 0.0, "O": 0.89, "Hf": 0.04, "Zr": 0.03, "Gd": 0.04}, "lowest_empty_state_shares": {"Si": 0.0, "O": 0.14, "Hf": 0.85, "Zr": 0.01, "Gd": 0.0}, "threshold_shift_V": 0.163, "largest_force_left_eV_per_angstrom": 0.079, "dopants": {"Gd": {"effective_coordination_number": 4.71, "oxygen_bond_angstrom": 2.242, "share_of_its_oxygens_on_Si": 0.44, "share_of_its_oxygens_on_Hf": 0.11}, "Zr": {"effective_coordination_number": 4.85, "oxygen_bond_angstrom": 2.049, "share_of_its_oxygens_on_Si": 0.42, "share_of_its_oxygens_on_Hf": 0.38}}, "Si_O_Si_bridges": 42, "oxygens_on_one_Si": 12, "O_O_bonds": 0}, "structure_from_the_learned_potentials": {"cell_angstrom": [10.5, 10.5, 29.0], "elements": "Si O O O O O O O O O Si Si O Si O O O O O Si O O Si Si Si O O Si O O O O O Si Si Si Si O O O Si O Si O O Si O Si O O O O O O O Si Si O O Si O Si Si O O Si O O O O O Si Hf Hf O Hf Hf O O O Hf O Hf O O O O O O O O O O O Hf Hf O O O O O O O O O O O Hf O O O Hf O Hf Hf O Hf O O Hf O Hf Hf O O Hf O O Hf O O Hf Hf O Hf O O O Hf O Hf O O Hf O O O Zr O O O Gd Gd Zr O O Zr O O O Zr O Zr O O O Zr", "tags": "01001000000011111010000110011010001111010101011010101011001001100001111011121212221222222221112211222112122112121211121212221112211121211112122111111111111111111111111", "positions_angstrom": [[1.001, 0.464, 6.155], [9.048, 1.616, 12.151], [0.733, 9.462, 5.528], [10.414, 1.648, 5.813], [4.812, 6.031, 14.327], [9.079, 9.995, 8.492], [3.467, 5.588, 7.367], [7.79, 6.24, 5.167], [2.524, 7.428, 5.542], [0.857, 7.606, 7.48], [3.625, 1.691, 6.618], [9.263, 5.832, 5.749], [3.101, 10.303, 12.207], [0.63, 8.274, 13.55], [6.463, 1.633, 12.605], [7.742, 3.892, 12.015], [7.237, 6.71, 11.58], [1.061, 4.887, 7.716], [0.551, 9.273, 9.954], [0.24, 6.236, 8.109], [2.949, 3.075, 7.105], [9.174, 3.035, 7.846], [0.988, 7.881, 5.877], [1.018, 7.892, 10.606], [3.965, 3.239, 10.586], [4.939, 6.402, 5.218], [7.831, 2.153, 5.788], [2.558, 1.268, 12.693], [0.322, 6.586, 9.748], [4.55, 7.909, 7.299], [4.844, 2.076, 9.845], [6.599, 3.22, 7.846], [0.977, 0.293, 7.76], [2.572, 4.368, 7.979], [7.593, 2.296, 11.694], [0.033, 10.487, 9.028], [8.988, 6.604, 14.647], [7.359, 9.042, 10.358], [10.41, 6.859, 5.157], [5.087, 8.362, 11.839], [3.802, 6.824, 6.334], [7.71, 2.279, 10.05], [9.294, 2.764, 6.223], [8.221, 4.798, 9.54], [5.089, 1.95, 5.951], [6.357, 7.854, 10.881], [2.9, 3.944, 9.52], [7.906, 3.385, 8.823], [2.534, 1.381, 14.313], [3.947, 0.714, 7.852], [4.397, 9.942, 9.975], [9.305, 6.053, 7.374], [10.372, 3.726, 11.198], [6.349, 5.993, 7.328], [8.991, 5.516, 15.85], [3.77, 9.168, 11.234], [7.565, 9.588, 8.822], [6.233, 4.165, 5.392], [8.951, 5.767, 13.274], [6.339, 5.727, 5.722], [6.504, 0.295, 8.597], [4.975, 0.659, 9.082], [10.378, 2.122, 11.323], [2.498, 0.951, 5.707], [7.126, 8.416, 7.803], [6.422, 2.822, 6.259], [9.533, 4.225, 5.497], [2.63, 8.058, 10.794], [5.61, 7.201, 9.595], [3.206, 2.446, 11.813], [0.058, 1.326, 9.937], [5.906, 7.376, 8.034], [1.775, 2.932, 19.746], [9.009, 2.552, 19.71], [6.382, 6.51, 17.015], [8.799, 7.022, 23.414], [5.367, 8.153, 19.788], [1.795, 8.276, 21.83], [3.584, 9.484, 20.219], [1.798, 0.302, 22.025], [3.548, 9.688, 22.314], [5.298, 8.276, 21.832], [7.473, 5.317, 18.425], [0.051, 5.872, 23.838], [3.548, 3.065, 23.785], [8.798, 5.55, 22.028], [0.048, 8.312, 23.787], [5.296, 3.026, 21.829], [7.044, 3.064, 23.784], [7.047, 8.315, 23.79], [3.549, 0.625, 23.838], [1.435, 6.404, 18.869], [3.433, 4.241, 20.205], [0.008, 0.142, 16.14], [3.548, 4.437, 22.314], [0.048, 9.687, 22.316], [2.169, 1.135, 17.469], [9.082, 6.403, 18.743], [0.049, 3.064, 23.783], [7.047, 0.625, 23.843], [1.798, 3.027, 21.829], [7.035, 9.514, 20.174], [2.102, 3.734, 17.862], [3.549, 5.874, 23.841], [8.001, 8.876, 17.865], [8.797, 8.276, 21.832], [5.3, 0.301, 22.024], [0.325, 0.059, 18.074], [3.496, 1.705, 19.863], [5.297, 5.551, 22.025], [10.401, 7.397, 14.694], [7.048, 9.687, 22.318], [8.495, 1.942, 14.932], [1.8, 7.022, 23.412], [5.314, 2.922, 19.605], [4.228, 3.093, 15.748], [6.998, 0.264, 18.307], [8.797, 0.3, 22.029], [3.479, 6.016, 16.567], [5.299, 1.772, 23.412], [3.769, 7.008, 19.587], [8.798, 1.773, 23.414], [5.298, 7.022, 23.414], [7.046, 5.876, 23.838], [4.856, 8.717, 15.489], [3.673, 0.191, 18.545], [8.927, 0.912, 18.307], [0.049, 0.625, 23.839], [1.799, 1.774, 23.412], [0.414, 2.878, 15.43], [10.473, 9.089, 19.778], [1.898, 8.056, 19.698], [7.047, 4.438, 22.314], [2.034, 9.296, 18.143], [0.049, 4.438, 22.313], [5.239, 1.445, 18.088], [7.057, 1.761, 19.772], [7.102, 4.202, 20.098], [8.612, 8.049, 19.602], [1.801, 5.552, 22.022], [6.694, 8.464, 16.259], [3.544, 8.316, 23.784], [8.797, 3.026, 21.83], [3.137, 5.425, 18.461], [7.041, 3.784, 16.924], [7.781, 7.678, 14.818], [9.147, 3.71, 18.114], [8.955, 3.586, 16.124], [0.052, 9.763, 13.519], [2.204, 8.109, 13.868], [6.799, 0.071, 16.228], [6.06, 5.177, 12.731], [6.273, 1.802, 14.785], [10.25, 1.036, 14.433], [0.344, 7.57, 12.05], [4.847, 4.371, 11.243], [3.598, 7.363, 15.057], [0.418, 1.455, 19.584], [5.056, 4.467, 18.258], [6.838, 6.872, 19.747], [5.4, 4.784, 16.06], [5.272, 9.337, 18.159], [9.055, 5.278, 11.315], [0.943, 1.551, 12.438], [6.453, 3.968, 14.51], [0.077, 3.939, 20.276], [2.345, 2.551, 16.086]]}, "structure_after_r2SCAN": {"cell_angstrom": [10.5, 10.5, 29.0], "elements": "Si O O O O O O O O O Si Si O Si O O O O O Si O O Si Si Si O O Si O O O O O Si Si Si Si O O O Si O Si O O Si O Si O O O O O O O Si Si O O Si O Si Si O O Si O O O O O Si Hf Hf O Hf Hf O O O Hf O Hf O O O O O O O O O O O Hf Hf O O O O O O O O O O O Hf O O O Hf O Hf Hf O Hf O O Hf O Hf Hf O O Hf O O Hf O O Hf Hf O Hf O O O Hf O Hf O O Hf O O O Zr O O O Gd Gd Zr O O Zr O O O Zr O Zr O O O Zr", "tags": "01001000000011111010000110011010001111010101011010101011001001100001111011121212221222222221112211222112122112121211121212221112211121211112122111111111111111111111111", "positions_angstrom": [[1.001, 0.464, 6.155], [9.078, 1.583, 12.133], [0.733, 9.462, 5.528], [10.414, 1.648, 5.813], [4.819, 5.948, 14.33], [9.079, 9.995, 8.492], [3.467, 5.588, 7.367], [7.79, 6.24, 5.167], [2.524, 7.428, 5.542], [0.857, 7.606, 7.48], [3.625, 1.691, 6.618], [9.263, 5.832, 5.749], [3.103, 10.246, 12.14], [0.688, 8.213, 13.526], [6.485, 1.591, 12.562], [7.794, 3.858, 12.006], [7.319, 6.71, 11.569], [1.061, 4.887, 7.716], [0.576, 9.238, 9.934], [0.24, 6.236, 8.109], [2.949, 3.075, 7.105], [9.174, 3.035, 7.846], [0.988, 7.881, 5.877], [1.054, 7.861, 10.584], [3.968, 3.218, 10.566], [4.939, 6.402, 5.218], [7.831, 2.153, 5.788], [2.588, 1.208, 12.65], [0.339, 6.568, 9.739], [4.55, 7.909, 7.299], [4.85, 2.057, 9.838], [6.599, 3.22, 7.846], [0.977, 0.293, 7.76], [2.572, 4.368, 7.979], [7.624, 2.269, 11.675], [0.042, 10.459, 9.025], [9.069, 6.52, 14.63], [7.376, 9.051, 10.358], [10.41, 6.859, 5.157], [5.123, 8.327, 11.828], [3.802, 6.824, 6.334], [7.73, 2.263, 10.032], [9.294, 2.764, 6.223], [8.226, 4.796, 9.539], [5.089, 1.95, 5.951], [6.41, 7.84, 10.881], [2.904, 3.939, 9.515], [7.906, 3.385, 8.823], [2.633, 1.285, 14.265], [3.947, 0.714, 7.852], [4.429, 9.894, 9.941], [9.305, 6.053, 7.374], [10.425, 3.686, 11.182], [6.349, 5.993, 7.328], [9.101, 5.428, 15.827], [3.804, 9.11, 11.194], [7.565, 9.588, 8.822], [6.233, 4.165, 5.392], [9.056, 5.702, 13.247], [6.339, 5.727, 5.722], [6.504, 0.295, 8.597], [4.978, 0.642, 9.076], [10.416, 2.085, 11.319], [2.498, 0.951, 5.707], [7.126, 8.416, 7.803], [6.422, 2.822, 6.259], [9.533, 4.225, 5.497], [2.673, 7.998, 10.737], [5.651, 7.184, 9.6], [3.198, 2.405, 11.77], [0.094, 1.288, 9.94], [5.906, 7.376, 8.034], [1.863, 2.716, 19.682], [9.108, 2.33, 19.64], [6.436, 6.379, 16.993], [8.874, 6.79, 23.329], [5.441, 7.957, 19.715], [1.87, 8.044, 21.744], [3.669, 9.288, 20.142], [1.873, 0.07, 21.939], [3.622, 9.456, 22.228], [5.372, 8.044, 21.746], [7.529, 5.154, 18.393], [0.126, 5.64, 23.752], [3.622, 2.834, 23.699], [8.873, 5.318, 21.943], [0.123, 8.08, 23.701], [5.371, 2.794, 21.743], [7.118, 2.832, 23.698], [7.122, 8.083, 23.704], [3.624, 0.393, 23.753], [1.498, 6.229, 18.815], [3.492, 4.041, 20.138], [0.097, 0.064, 16.09], [3.623, 4.205, 22.228], [0.123, 9.455, 22.231], [2.266, 0.961, 17.427], [9.152, 6.212, 18.695], [0.123, 2.832, 23.697], [7.122, 0.393, 23.757], [1.873, 2.795, 21.743], [7.102, 9.317, 20.112], [2.144, 3.56, 17.824], [3.623, 5.643, 23.755], [8.067, 8.686, 17.813], [8.872, 8.045, 21.746], [5.374, 0.069, 21.939], [0.418, -0.132, 18.006], [3.583, 1.506, 19.798], [5.372, 5.319, 21.94], [10.467, 7.342, 14.682], [7.122, 9.455, 22.233], [8.532, 1.854, 14.914], [1.874, 6.79, 23.326], [5.392, 2.734, 19.527], [4.269, 2.974, 15.724], [7.086, 0.081, 18.265], [8.872, 0.068, 21.944], [3.52, 5.868, 16.552], [5.373, 1.54, 23.326], [3.844, 6.832, 19.485], [8.872, 1.541, 23.328], [5.372, 6.79, 23.329], [7.121, 5.644, 23.753], [4.899, 8.583, 15.479], [3.761, 0.009, 18.482], [9.018, 0.676, 18.297], [0.123, 0.393, 23.753], [1.874, 1.542, 23.326], [0.479, 2.774, 15.365], [10.557, 8.889, 19.722], [1.979, 7.872, 19.624], [7.121, 4.206, 22.228], [2.119, 9.111, 18.071], [0.124, 4.206, 22.227], [5.318, 1.264, 18.029], [7.138, 1.593, 19.684], [7.144, 4.016, 20.036], [8.688, 7.856, 19.535], [1.875, 5.32, 21.936], [6.74, 8.317, 16.233], [3.619, 8.084, 23.698], [8.872, 2.794, 21.744], [3.183, 5.241, 18.42], [7.111, 3.704, 16.856], [7.822, 7.55, 14.781], [9.197, 3.494, 18.063], [9.049, 3.49, 16.079], [0.087, 9.694, 13.475], [2.265, 8.049, 13.824], [6.891, -0.097, 16.206], [6.09, 5.171, 12.712], [6.283, 1.687, 14.769], [10.269, 0.953, 14.38], [0.399, 7.53, 12.028], [4.855, 4.339, 11.232], [3.6, 7.26, 15.076], [0.516, 1.246, 19.502], [5.105, 4.285, 18.206], [6.918, 6.694, 19.694], [5.44, 4.684, 16.033], [5.363, 9.156, 18.1], [9.114, 5.242, 11.295], [0.969, 1.5, 12.441], [6.472, 3.878, 14.466], [0.159, 3.707, 20.203], [2.4, 2.403, 16.054]]}, "run_times": ["melt and quench of 2 cells with the learned potential PET-MAD, 64 runs (167 atoms): 2,199 to 8,080 s each on 4 vCPUs (AMD EPYC, Intel Xeon).", "r²SCAN relaxation in VASP, 128 runs (167 atoms): 835 to 5,429 s each on 16 vCPUs (AMD EPYC, Intel Xeon).", "HSE06 single point in VASP, 4 runs (167 atoms): 1,705 to 3,071 s each on 16 vCPUs (AMD EPYC, Intel Xeon)."]}